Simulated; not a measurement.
{"material": "amorphous SiO₂/largely crystalline HfO₂ with an oxide layer of 50% Ag and 50% Y, at 10.9×10¹⁴ cations/cm²", "family": "thinner and thicker dipole layers between amorphous silica and largely crystalline hafnia", "design": {"dopant": "Ag", "codopant": "Y", "share": 50, "cations": 12}, "added_cations_1e14_per_cm2": {"Ag": 5.44, "Y": 5.44}, "method": "Learned potentials made this structure. NEP89 quenched the two films, and PET-MAD relaxed them, and then, with every mass set to 25 u, melted the middle of the stack at 5000 K, held it at 3200 K for 4.5 ps, cooled it to 1400 K in 9 ps and then to 100 K, and relaxed it. r²SCAN at 500 eV (PAW, Γ point, dipole correction) then relaxed it for up to 12 steps, towards 0.12 eV/Å. Atoms tagged 0 stayed where the potentials put them, and those tagged 2 moved as one body. The undoped stacks' and crystalline oxides' values were calculated beforehand in the DFT code, with the same PAW files. A threshold shift is the vacuum step of a blank, which is the same stack with a layer of HfO₂, less this stack's. The blank's layer has as many cations as this one. What HSE06 adds to the blank is taken from a blank with eight. No cell was tested for whether bonds still join the silica to the hafnia.", "check_against_measurements": "At this dose the method failed its check. With La, Al and Y, mean shifts from the blank were 0.37 V off, where predicting no shift gives 0.29, though the three came out in the measured order. From the stack with no layer, which wasn't the check's zero, they were 0.20 V off. The measured values were interpolated or scaled from other doses, and the other elements and quantities are unchecked at this one. No measured shift was compared for Ag. Measured with Y alone, in other stacks: −0.14 V for 0.1 nm of its oxide, and −0.22 V for 0.7 nm (Zheng et al., IEEE Transactions on Electron Devices, 2022).", "limits": "There is no silicon channel, gate metal or fixed charge, and the layer was put at the interface by hand. The potentials have no explicit long-range electrostatics. PET-MAD's energies favour large dipoles more than r²SCAN's do, so it probably exaggerates differences between layers. The slab's free faces can set its gap. The melt's height is fixed by an assumed volume for each oxide, which the added thickness mostly repeats.", "note": "This is one small glass. Its step scatters from glass to glass by 0.6 to 1.2 V, depending on the layer, so only the mean of many is a prediction. A state's shares are as the DFT code divides it among the atoms, and another division would give other shares.", "zero_of_the_shifts": "The blank only adds HfO₂ to HfO₂, which should shift nothing, yet its vacuum step lies 0.41 ± 0.05 V from that of the stack with no layer, for an unknown cause. So the zero of these shifts is unsure by about that much, and those from the blank were mostly more negative than the measured ones.", "threshold_shift_of_all_cells_V": {"mean": -1.019, "standard_error": 0.088, "cells": 117, "mean_from_the_stack_with_no_layer": -0.579}, "r2SCAN": {"vacuum_step_hafnia_less_silica_eV": -0.152, "slab_gap_eV": 2.471, "highest_filled_state_shares": {"O": 0.37, "Si": 0.0, "Hf": 0.04, "Y": 0.0, "Ag": 0.59}, "lowest_empty_state_shares": {"O": 0.39, "Si": 0.03, "Hf": 0.03, "Y": 0.03, "Ag": 0.53}, "threshold_shift_V": -1.934, "largest_force_left_eV_per_angstrom": 0.099, "dopants": {"Ag": {"effective_coordination_number": 3.0, "oxygen_bond_angstrom": 2.27, "share_of_its_oxygens_on_Si": 0.63, "share_of_its_oxygens_on_Hf": 0.32}, "Y": {"effective_coordination_number": 5.37, "oxygen_bond_angstrom": 2.279, "share_of_its_oxygens_on_Si": 0.64, "share_of_its_oxygens_on_Hf": 0.36}}, "Si_O_Si_bridges": 39, "oxygens_on_one_Si": 18, "O_O_bonds": 0}, "structure_from_the_learned_potentials": {"cell_angstrom": [10.5, 10.5, 30.0], "elements": "O O Si O Si O O O O O Si Si O O O O O O O Si O O Si O O O O O Si O O O O Si O Si O Si O O Si O O O Si O O O Si O Si Si Si Si Si O O O O O O O O O Si Si Si Si O Si O Si O O O Hf O O O O O O O Hf Hf O O O O O Hf Hf O O O O O O Hf Hf O O Hf O Hf O O Hf Hf O Hf Hf O O Hf O Hf O O Hf O O O O O O Hf O Hf O O Hf O O O Hf O Hf Hf O O Hf Hf O O O O O Y O Y Ag O Ag O Y Y Ag O Ag Y O O O Ag Ag O Y", "tags": "111011001000011111000100110010101011101010011011010000000011000001111111212212121112222111212211112111111221122112221222212122221122111211222112111111111111111111111111", "positions_angstrom": [[4.025, 3.716, 16.728], [10.134, 4.272, 9.307], [1.2, 0.668, 9.16], [2.556, 7.418, 8.66], [3.004, 2.768, 15.823], [8.277, 7.084, 14.708], [2.048, 0.667, 7.833], [3.734, 3.728, 5.899], [1.371, 9.664, 9.729], [0.396, 8.59, 7.615], [4.088, 7.032, 8.309], [5.14, 9.681, 6.78], [4.251, 5.845, 7.222], [1.151, 5.793, 12.025], [3.53, 1.078, 12.183], [5.964, 5.724, 15.466], [0.445, 7.385, 10.123], [0.35, 8.242, 12.717], [7.866, 5.01, 7.51], [4.957, 4.532, 6.584], [5.914, 10.472, 7.982], [8.136, 10.496, 9.415], [1.022, 4.642, 8.473], [4.654, 8.32, 7.519], [8.404, 0.663, 13.382], [6.201, 9.006, 10.134], [7.579, 8.41, 7.811], [7.849, 2.363, 8.249], [7.501, 6.252, 15.863], [9.134, 9.117, 5.738], [1.475, 3.273, 15.95], [1.551, 3.405, 7.561], [7.479, 4.289, 9.864], [1.189, 8.236, 8.963], [0.887, 1.101, 12.689], [1.126, 7.387, 11.645], [2.764, 7.722, 11.423], [7.139, 3.821, 8.329], [3.708, 5.297, 11.713], [9.204, 5.132, 5.367], [2.186, 4.767, 11.334], [6.347, 9.361, 5.705], [3.873, 10.435, 6.107], [2.095, 4.855, 9.684], [6.319, 8.733, 11.815], [7.524, 7.031, 5.624], [5.353, 7.4, 12.097], [10.249, 1.131, 8.622], [2.306, 0.413, 6.249], [1.834, 1.646, 10.237], [7.704, 5.474, 5.962], [7.001, 9.549, 8.805], [0.225, 5.644, 5.755], [2.143, 3.384, 6.019], [7.676, 8.526, 6.185], [5.615, 3.677, 7.8], [6.231, 4.824, 5.555], [2.024, 1.841, 5.516], [4.714, 6.676, 9.732], [8.994, 2.259, 10.585], [0.423, 7.21, 5.299], [0.58, 5.734, 7.348], [1.295, 9.807, 5.583], [1.266, 4.502, 5.19], [0.193, 8.676, 6.023], [4.12, 6.824, 11.253], [8.985, 3.939, 10.411], [8.789, 1.43, 9.188], [9.218, 4.32, 11.931], [8.005, 1.18, 14.902], [1.906, 3.356, 12.024], [2.111, 1.715, 11.866], [9.24, 6.873, 22.975], [3.763, 8.062, 20.84], [7.491, 9.626, 24.749], [5.743, 8.337, 24.369], [2.261, 2.684, 19.908], [2.245, 4.353, 22.785], [2.683, 7.942, 18.16], [3.994, 1.943, 24.808], [8.105, 4.792, 16.329], [9.226, 0.484, 19.286], [4.058, 5.253, 20.996], [9.247, 3.094, 24.373], [0.492, 0.509, 23.275], [5.748, 4.345, 22.789], [0.496, 1.943, 24.802], [9.241, 6.006, 19.196], [9.07, 8.526, 18.706], [5.791, 3.038, 19.047], [9.241, 8.338, 24.368], [9.252, 9.419, 20.649], [3.988, 9.627, 24.743], [7.492, 7.185, 24.796], [5.783, 5.682, 19.016], [7.988, 2.28, 17.609], [2.152, 5.799, 19.197], [7.447, 5.662, 21.055], [7.492, 5.754, 23.269], [9.498, 10.063, 17.396], [7.481, 0.327, 21.168], [0.378, 5.746, 17.048], [5.724, 9.58, 20.605], [10.171, 3.275, 19.29], [2.283, 9.43, 20.708], [3.99, 7.187, 24.795], [3.992, 4.382, 24.741], [2.191, 4.466, 20.64], [0.73, 1.478, 19.383], [0.488, 9.628, 24.74], [3.991, 5.756, 23.269], [7.415, 7.091, 19.118], [7.681, 3.165, 20.734], [7.496, 1.941, 24.81], [3.993, 0.509, 23.281], [0.494, 4.384, 24.736], [4.016, 6.896, 19.285], [5.746, 9.596, 22.791], [2.243, 6.876, 22.971], [5.747, 3.091, 24.376], [2.245, 1.623, 22.987], [0.367, 1.029, 17.411], [5.742, 6.869, 22.979], [0.414, 8.75, 16.929], [2.24, 9.599, 22.785], [9.245, 4.348, 22.786], [2.245, 3.095, 24.371], [5.746, 1.62, 22.994], [7.382, 1.654, 19.4], [4.006, 0.149, 21.186], [9.243, 1.624, 22.989], [7.494, 0.506, 23.282], [0.476, 5.313, 21.224], [7.537, 8.344, 20.754], [0.559, 8.331, 20.356], [2.241, 8.339, 24.364], [7.829, 8.313, 12.112], [5.944, 4.355, 20.553], [0.492, 5.758, 23.263], [7.497, 4.382, 24.744], [9.236, 9.599, 22.789], [9.223, 4.55, 20.573], [0.508, 7.134, 18.369], [0.493, 7.188, 24.791], [3.76, 9.296, 15.242], [2.192, 0.037, 19.049], [7.383, 7.224, 17.139], [5.595, 8.196, 19.081], [9.077, 8.92, 13.716], [5.956, 0.332, 19.078], [4.532, 0.593, 14.181], [8.228, 6.072, 12.694], [3.276, 1.214, 16.289], [4.71, 7.462, 15.353], [8.446, 10.287, 15.712], [9.961, 3.607, 16.865], [6.272, 3.496, 16.751], [4.366, 10.493, 10.483], [5.746, 9.942, 12.668], [4.004, 1.633, 18.593], [2.435, 9.773, 16.892], [9.082, 2.419, 15.05], [3.641, 2.724, 14.318], [0.531, 0.366, 21.134], [4.507, 4.751, 14.034], [2.622, 5.517, 16.591], [6.468, 1.649, 15.154], [9.756, 2.368, 12.951]]}, "structure_after_r2SCAN": {"cell_angstrom": [10.5, 10.5, 30.0], "elements": "O O Si O Si O O O O O Si Si O O O O O O O Si O O Si O O O O O Si O O O O Si O Si O Si O O Si O O O Si O O O Si O Si Si Si Si Si O O O O O O O O O Si Si Si Si O Si O Si O O O Hf O O O O O O O Hf Hf O O O O O Hf Hf O O O O O O Hf Hf O O Hf O Hf O O Hf Hf O Hf Hf O O Hf O Hf O O Hf O O O O O O Hf O Hf O O Hf O O O Hf O Hf Hf O O Hf Hf O O O O O Y O Y Ag O Ag O Y Y Ag O Ag Y O O O Ag Ag O Y", "tags": "111011001000011111000100110010101011101010011011010000000011000001111111212212121112222111212211112111111221122112221222212122221122111211222112111111111111111111111111", "positions_angstrom": [[4.384, 3.956, 16.612], [10.121, 4.27, 9.258], [1.218, 0.674, 9.17], [2.556, 7.418, 8.66], [3.354, 3.001, 15.726], [8.513, 7.456, 14.538], [2.048, 0.667, 7.833], [3.734, 3.728, 5.899], [1.376, 9.666, 9.727], [0.396, 8.59, 7.615], [4.088, 7.032, 8.309], [5.14, 9.681, 6.78], [4.251, 5.845, 7.222], [1.254, 5.843, 12.063], [3.643, 1.184, 12.17], [6.292, 6.08, 15.453], [0.494, 7.378, 10.143], [0.508, 8.36, 12.669], [7.866, 5.01, 7.51], [4.957, 4.532, 6.584], [5.914, 10.472, 7.982], [8.131, 10.508, 9.413], [1.022, 4.642, 8.473], [4.654, 8.32, 7.519], [8.576, 0.98, 13.331], [6.198, 8.986, 10.105], [7.579, 8.41, 7.811], [7.849, 2.363, 8.249], [7.854, 6.597, 15.744], [9.134, 9.117, 5.738], [1.814, 3.452, 15.886], [1.551, 3.405, 7.561], [7.468, 4.297, 9.859], [1.189, 8.236, 8.963], [0.968, 1.084, 12.659], [1.238, 7.426, 11.639], [2.875, 7.74, 11.397], [7.139, 3.821, 8.329], [3.78, 5.294, 11.676], [9.204, 5.132, 5.367], [2.247, 4.794, 11.338], [6.347, 9.361, 5.705], [3.873, 10.435, 6.107], [2.088, 4.861, 9.69], [6.441, 8.747, 11.774], [7.524, 7.031, 5.624], [5.469, 7.41, 12.065], [10.26, 1.135, 8.653], [2.306, 0.413, 6.249], [1.9, 1.649, 10.222], [7.704, 5.474, 5.962], [7.001, 9.549, 8.805], [0.225, 5.644, 5.755], [2.143, 3.384, 6.019], [7.676, 8.526, 6.185], [5.615, 3.677, 7.8], [6.231, 4.824, 5.555], [2.024, 1.841, 5.516], [4.761, 6.67, 9.704], [9.007, 2.295, 10.584], [0.423, 7.21, 5.299], [0.58, 5.734, 7.348], [1.295, 9.807, 5.583], [1.266, 4.502, 5.19], [0.193, 8.676, 6.023], [4.221, 6.818, 11.242], [8.983, 3.96, 10.379], [8.794, 1.444, 9.208], [9.289, 4.413, 11.86], [8.286, 1.443, 14.898], [1.898, 3.372, 12.01], [2.187, 1.723, 11.847], [9.772, 7.026, 22.774], [4.248, 8.164, 20.66], [8.023, 9.778, 24.547], [6.276, 8.489, 24.167], [2.725, 2.822, 19.712], [2.777, 4.506, 22.584], [3.154, 8.159, 18.086], [4.527, 2.096, 24.606], [8.482, 5.138, 16.121], [9.683, 0.602, 19.03], [4.58, 5.42, 20.767], [9.779, 3.247, 24.172], [1.024, 0.662, 23.073], [6.281, 4.497, 22.587], [1.028, 2.096, 24.601], [9.737, 6.036, 18.93], [9.656, 8.583, 18.602], [6.155, 3.084, 19.048], [9.774, 8.49, 24.166], [9.794, 9.585, 20.47], [4.52, 9.78, 24.542], [8.024, 7.338, 24.594], [6.364, 5.703, 18.713], [8.39, 2.749, 17.559], [2.664, 5.912, 18.964], [7.974, 5.822, 20.844], [8.024, 5.906, 23.067], [9.944, 10.081, 17.204], [8.005, 0.49, 20.982], [0.866, 5.968, 16.82], [6.27, 9.718, 20.416], [10.658, 3.379, 19.108], [2.823, 9.562, 20.501], [4.522, 7.34, 24.593], [4.525, 4.535, 24.539], [2.708, 4.599, 20.426], [1.226, 1.598, 19.137], [1.02, 9.781, 24.538], [4.523, 5.909, 23.067], [7.964, 7.22, 18.983], [8.179, 3.315, 20.584], [8.029, 2.094, 24.608], [4.525, 0.662, 23.079], [1.026, 4.536, 24.535], [4.504, 7.026, 19.091], [6.278, 9.748, 22.589], [2.775, 7.028, 22.769], [6.279, 3.244, 24.174], [2.778, 1.776, 22.785], [0.863, 0.971, 17.194], [6.274, 7.022, 22.777], [0.872, 8.802, 16.734], [2.772, 9.752, 22.584], [9.777, 4.501, 22.584], [2.778, 3.248, 24.17], [6.278, 1.773, 22.792], [7.88, 1.818, 19.237], [4.554, 0.283, 20.975], [9.775, 1.776, 22.788], [8.026, 0.659, 23.08], [0.996, 5.448, 21.01], [8.082, 8.497, 20.584], [1.088, 8.48, 20.235], [2.774, 8.492, 24.163], [7.988, 8.414, 11.959], [6.452, 4.497, 20.397], [1.024, 5.911, 23.062], [8.029, 4.534, 24.542], [9.769, 9.751, 22.587], [9.743, 4.66, 20.38], [1.024, 7.268, 18.21], [1.025, 7.34, 24.589], [4.084, 9.532, 15.05], [2.722, 0.208, 18.868], [7.889, 7.574, 17.017], [6.122, 8.248, 18.982], [9.235, 9.259, 13.477], [6.566, 0.395, 18.84], [4.863, 0.855, 14.114], [8.669, 6.199, 12.782], [3.648, 1.433, 16.137], [5.034, 7.747, 15.214], [8.794, 10.525, 15.628], [10.303, 3.96, 16.764], [6.614, 3.933, 16.852], [4.302, 10.324, 10.591], [5.925, 9.988, 12.617], [4.558, 1.621, 18.335], [2.79, 9.963, 16.718], [9.411, 2.641, 15.023], [3.954, 2.994, 14.194], [1.016, 0.54, 20.91], [4.959, 4.938, 14.05], [3.029, 5.822, 16.189], [6.764, 1.892, 15.188], [10.038, 2.607, 12.96]]}, "run_times": ["melt and quench of 2 cells with the learned potential PET-MAD, 64 runs (168 atoms): 2,908 to 5,626 s each on 4 vCPUs (AMD EPYC, Intel Xeon).", "r²SCAN relaxation, 120 runs (168 atoms): 112 to 866 s each on 16 vCPUs (AMD EPYC, Intel Xeon).", "HSE06 single point, 4 runs (168 atoms): 666 to 1,757 s each on 16 vCPUs (AMD EPYC, Intel Xeon)."]}